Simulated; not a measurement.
{"material": "amorphous In₆₈Sn₂₆W₆ oxide", "nominal_atomic_percent": {"In": 25.0, "O": 63.24, "Sn": 9.56, "W": 2.21}, "how_its_cells_were_made": "The learned potential PET-MAD-S 1.6 cooled 6 melts of about 102 atoms (starting temperature 3200 to 3800 K) at 73 to 230 K/ps, with its pressure corrected to DFT's, to 45% of their starting temperature, and then to 300 K in a few ps. VASP, in r²SCAN+rVV10 without spin, then relaxed each glass's atoms and volume at 0 K. Springs kept the hot anions from pairing. So fast a quench leaves more disorder than a real glass has, and the composition may really crystallise or unmix.", "cell": "Number 2 of 6. One cell's values scatter about the glass's.", "atoms_in_the_cell": {"In": 26, "O": 65, "Sn": 10, "W": 2}, "structure": {"method": "A learned potential's quench, last relaxed in r²SCAN+rVV10 by our DFT code.", "cubic_cell_side_angstrom": 11.047, "positions_angstrom": {"In": [[1.48, 1.93, 0.07], [6.92, 2.02, 11.0], [6.06, 5.55, 5.59], [5.67, 0.68, 5.91], [4.39, 5.66, 0.81], [9.59, 0.22, 5.43], [9.41, 5.88, 6.93], [3.97, 4.3, 9.1], [0.88, 10.57, 2.39], [10.67, 9.22, 8.47], [8.15, 3.03, 4.79], [6.53, 6.45, 8.78], [0.4, 8.24, 5.3], [0.12, 5.2, 4.11], [8.34, 0.43, 8.36], [9.46, 6.96, 10.26], [2.62, 6.27, 6.52], [0.82, 2.8, 7.63], [6.12, 7.59, 2.65], [9.67, 3.81, 9.65], [4.41, 8.79, 5.34], [6.62, 9.24, 10.77], [6.76, 3.16, 7.76], [4.04, 8.28, 9.04], [9.92, 2.38, 2.11], [9.33, 7.9, 2.75]], "O": [[5.4, 2.78, 9.56], [3.61, 10.72, 5.51], [9.59, 1.74, 4.06], [0.3, 7.4, 3.34], [2.62, 4.88, 10.61], [7.88, 1.44, 6.52], [8.69, 8.86, 10.43], [10.24, 9.5, 1.8], [8.11, 2.42, 9.2], [2.31, 7.1, 0.79], [7.51, 0.09, 10.32], [2.55, 7.78, 4.84], [6.63, 1.39, 4.1], [0.95, 2.94, 1.84], [2.94, 2.07, 9.57], [5.53, 0.9, 1.82], [2.59, 1.7, 6.93], [6.47, 6.14, 1.0], [8.98, 9.89, 7.02], [5.68, 0.66, 8.09], [10.02, 7.32, 8.25], [2.27, 6.92, 8.76], [6.8, 3.35, 1.52], [3.95, 5.12, 5.27], [0.06, 0.98, 6.73], [3.77, 2.35, 3.98], [0.51, 6.15, 5.95], [9.45, 4.26, 3.33], [4.07, 3.75, 1.78], [4.82, 0.27, 10.66], [4.63, 8.91, 0.37], [9.44, 6.45, 1.19], [5.23, 2.64, 6.33], [5.23, 9.72, 3.23], [4.7, 6.25, 9.86], [0.54, 10.43, 4.52], [2.54, 0.63, 1.43], [8.27, 9.95, 4.25], [2.55, 4.28, 7.49], [5.56, 4.92, 7.69], [9.41, 7.69, 5.2], [7.87, 4.41, 6.29], [6.46, 4.13, 3.99], [2.52, 9.3, 2.46], [4.23, 6.75, 2.59], [10.26, 4.08, 7.6], [0.04, 5.42, 10.23], [0.47, 8.08, 10.28], [3.29, 10.34, 8.73], [8.34, 0.79, 1.62], [7.86, 6.51, 3.27], [4.13, 7.59, 7.07], [8.24, 5.45, 9.4], [7.46, 6.92, 6.92], [1.53, 3.51, 4.8], [6.12, 8.49, 8.96], [9.12, 3.63, 0.64], [6.14, 9.78, 6.18], [6.05, 7.54, 4.79], [10.9, 0.79, 0.95], [10.14, 10.94, 9.46], [7.36, 9.13, 1.75], [0.29, 2.57, 9.61], [1.79, 5.38, 2.88], [1.12, 9.31, 6.99]], "Sn": [[9.39, 10.57, 0.29], [7.04, 10.83, 2.88], [2.34, 7.33, 2.84], [3.39, 3.27, 5.84], [7.71, 8.6, 5.85], [2.44, 3.52, 2.94], [1.76, 0.01, 6.15], [4.07, 10.39, 1.63], [5.49, 2.73, 2.9], [8.06, 5.08, 1.79]], "W": [[4.21, 0.81, 9.14], [1.47, 6.5, 10.33]]}}, "density": {"method": "The volume that VASP's r²SCAN+rVV10 gave after the learned potential's quench.", "known_error": "It was 4% from the measured density (root mean square) in 45 oxide glasses and dense films.", "g_per_cm3": 6.87}, "thermal_conductivity": {"method": "Calculated by the harmonic theory of Allen and Feldman, in r²SCAN+rVV10 without spin, by our plane-wave PAW DFT code. That relaxed the cell's atoms again at its volume, to 0.003 eV/Å, and found its force constants by perturbation theory, at 500 eV and Γ. They were interpolated to 4×4×4 wavevectors, with the long-ranged forces of the Born charges. A mode's diffusivity sums its couplings to the others by the heat flux, and we gave that sum's delta function a Gaussian's standard deviation of 1 meV, which is four spacings of the lower half of the modes. The modes have Bose–Einstein statistics, and the structure is frozen at every temperature. Anharmonicity, the long free paths of sound waves, any electrons' heat and a film's interfaces are left out.", "known_error": "It usually reads low, and it failed its check on films. For about 55 bulk oxide glasses at room temperature, it gave a median 0.8 of the measured value, and 0.65 to 1.1 for eight in ten. About a quarter of those were measured as diffusivities, which we multiplied by our own heat capacities. For 19 oxide and nitride films the median was 0.8 too, but that range was 0.5 to 1.6, and it predicted the changes between one laboratory's films no better than assuming none. In–Zn and In–Ga–Zn oxides read 0.45 to 0.75, and no oxide of Hf or Zr could be checked. Other temperatures are nearly unchecked, and the cold values can be much lower still, as Si₃N₄'s was at 100 K.", "cautions": ["Some of these results are doubtful; see the notes after them."], "at_300_k_w_per_m_k": 0.778, "along_x_y_and_z_at_300_k_w_per_m_k": [0.796, 0.774, 0.765], "by_temperature_w_per_m_k": {"100 K": 0.439, "150 K": 0.575, "200 K": 0.669, "250 K": 0.734, "300 K": 0.778, "400 K": 0.832, "500 K": 0.861, "600 K": 0.877}, "notes_on_the_results": {"cautions": ["In this cell, the Bragg reflections are near or over our limit for a glass, so there may be some crystalline order.", "In this cell, some interpolated modes away from Γ are imaginary, and are left out."]}}, "dielectric_response": {"method": "Perturbation theory in r²SCAN+rVV10 by our DFT code, on a shifted 2×2×2 mesh, with the ions' part from the harmonic modes at Γ. One soft mode can dominate that part in a cell.", "known_error": "These weren't themselves checked against measurements. In 356 oxide cells both constants were a median 2% above those of a method in VASP, whose static constant erred by about 25% against measured oxides. That one was 1.6 to 1.8 times too high for five of nine films with much La or Zr, and only 0.4 to 0.6 of the four highest measured constants, those of Nb₂O₅, SrTa₂O₆, LaLuO₃ and a bismuth borate.", "electronic_dielectric_constant": 4.45, "static_dielectric_constant": 22.3, "mean_born_charges_e": {"In": 3.35, "O": -2.13, "Sn": 4.07, "W": 5.39}}, "notes_on_the_results": {"remarks": ["2 of the 6 melts showed Bragg peaks at first, and ended amorphous only when cooled again, faster."]}, "run_times": ["r²SCAN+rVV10 relaxation, perturbation theory with a field and Allen–Feldman sums in our DFT code (103 atoms): 748 s on 16 vCPUs (AMD EPYC)."]}